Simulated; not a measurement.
{"formula": "Cu2TiS3", "space_group": "Cc", "property": "orbital make-up of the electronic states", "method": {"name": "r²SCAN, with Löwdin's projections of the states", "program": "our DFT code", "known_error": "In our tests on 61 crystals, our DFT code and VASP agreed within 0.05 eV on a centre and 1 point on a share nine times in ten, but another choice of orbitals often changes a share by 10 to 60% of itself, and typically moves a centre by 0.1 eV, or by 0.3 for an early metal's d and 0.7 for a metal's p."}, "notes": ["Our DFT code projects the states on free atoms' orbitals, made orthogonal by Löwdin's method, and our own script averages over energy, so counts and shares are approximate.", "A shell's centre is the mean energy of the middle 80% of its filled states, over all its element's atoms, and its marks are the means around their 10% and 90% points. Its count includes its share of the bonds, so a formally empty shell has one too.", "Energies are from the valence-band top, and states are counted down to −12 eV, or −17 for Ti 3d and S 3p. A shell may have gaps between its marks, so its centre is a mean and needn't be a level. Weight in a distant band can pull a mark far out, and the centre too.", "The shares of the highest filled and the lowest empty state are means over any states that are degenerate with them. Those within 0.3 eV can differ, since a flatter band nearby can outweigh that state.", "The rest of the states lies in shells that aren't named, such as most elements' outer s, or in no orbital, as between the atoms. Most metals' empty p shells aren't projected on, so their neighbours' counts and shares take in part of that weight.", "The remaining notes are on the crystal's structure and ground state.", "r²SCAN puts Cu's and Ag's filled d levels too high, so such a compound's gap is typically 0.6 to 1.1 eV too narrow, and can close."], "caution": "The crystal's structure or ground state is in some doubt; see the notes after the results.", "structure": {"cell": {"a": 6.416, "b": 11.195, "c": 6.571, "beta": 109.07}, "sites": [["Cu", "4a", 0, 0.0863, 0], ["Cu", "4a", 0.0186, 0.248, 0.5033], ["Ti", "4a", 0.0217, 0.4166, 0.0121], ["S", "4a", 0.3848, 0.087, 0.1329], ["S", "4a", 0.3931, 0.4169, 0.1328], ["S", "4a", 0.3946, 0.2457, 0.6365]], "relaxed_in": "r²SCAN", "starting_structure": "a calculated one from the Open Quantum Materials Database"}, "values": {"filled_shells": {"Cu 3d": {"electrons_per_atom": 9.7, "centre_eV": -2.06, "lower_mark_eV": -4.0, "upper_mark_eV": -0.8}, "Ti 3d": {"electrons_per_atom": 2.6, "centre_eV": -2.82, "lower_mark_eV": null, "upper_mark_eV": -0.6}, "S 3p": {"electrons_per_atom": 4.8, "centre_eV": -3.92, "lower_mark_eV": -5.4, "upper_mark_eV": -0.9}}, "shares_within_0.3_eV_of_the_valence_band_top_percent": {"Cu 3d": 47, "S 3p": 40, "Ti 3d": 9, "the rest": 3}, "shares_within_0.3_eV_of_the_conduction_band_bottom_percent": {"Ti 3d": 76, "S 3p": 9, "Cu 3d": 4, "the rest": 11}, "shares_of_the_highest_filled_state_percent": {"S 3p": 46, "Cu 3d": 45, "Ti 3d": 6, "the rest": 3}, "shares_of_the_lowest_empty_state_percent": {"Ti 3d": 80, "S 3p": 7, "Cu 3d": 2, "the rest": 11}}, "ground_state": {"method": "r²SCAN", "program": "our DFT code", "energy_above_hull_meV_per_atom": 41, "magnetic_order": "none"}, "notes_on_the_results": {"notes": ["Part of Ti 3d lies far down, among the s bands, which pull its lower mark down to −7.2 eV, so that isn't given as a value.", "The remaining notes are on the crystal's structure and ground state.", "Another structure of this formula, one built by analogy with a form of Cu₂TiTe₃, in space group C2/m, lies 21 meV per atom below the crystal."]}, "run_times": {"this_property": ["Our DFT code, r²SCAN single point with density of states (12 atoms, 180 k-points, 1,089-point k-mesh for the density of states): 96 s on 16 vCPUs (Intel Xeon)."]}}